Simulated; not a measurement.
{"formula": "MnSbSe2Br", "space_group": "Pnma", "property": "altermagnetism and spin splitting", "method": {"name": "r²SCAN+rVV10", "program": "dft", "known_error": "Its classing of a given order agreed with a second analysis for all 137 antiferromagnets in our tests, so it is as sure as the calculated order and structure."}, "notes": ["These values belong to the calculated collinear order, which may well not be the real one, and another order would have others.", "The values leave out spin–orbit coupling.", "The remaining notes are on the crystal's structure and ground state.", "Without a U, the gap in r²SCAN+rVV10 of a compound with moments on an open d shell can be several times too narrow.", "r²SCAN+rVV10 can choose the wrong magnetic order, or give one to a crystal that really has none."], "structure": {"cell": {"a": 9.896, "b": 3.964, "c": 12.817}, "sites": [["Mn", "4c", 0.0032, 0.25, 0.2359], ["Sb", "4c", 0.3124, 0.25, 0.9621], ["Se", "4c", 0.0558, 0.25, 0.6168], ["Se", "4c", 0.2463, 0.25, 0.3219], ["Br", "4c", 0.4338, 0.25, 0.6108]], "relaxed_in": "r²SCAN+rVV10", "starting_structure": "a measured one from the Crystallography Open Database"}, "values": {"is_altermagnet": false, "largest_spin_moment_within_a_sphere_μB": 4.37, "best_other_order_less_best_altermagnet_meV_per_magnetic_atom": -4.6}, "ground_state": {"method": "r²SCAN+rVV10", "program": "dft", "energy_above_hull_meV_per_atom": 0, "magnetic_order": "antiferromagnetic"}, "notes_on_the_results": {"notes": ["In the calculated order, spins are opposed in all of the Mn–Mn pairs at 3.96 Å and in all at 4.96 Å. The real crystal's pattern can be another.", "It isn't an altermagnet, since a translation takes one spin's atoms to the other's, which makes the two spins' bands the same at every k-point. Of the orders that were searched, the best altermagnet lies 4.6 meV per Mn higher. That compares the best order of each sort on the structure and k-points of the search's rougher runs, and so leaves out what each gains by relaxing."]}}